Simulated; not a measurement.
{"formula": "NaLa2BiO6", "space_group": "P2_1/c", "property": "spin–orbit splittings at the band edges", "method": {"name": "r²SCAN with spin–orbit coupling", "program": "dft", "known_error": "In our tests on 11 semiconductors with no atom heavier than tellurium, r²SCAN's split-off energies were typically 5% under the measured ones (in Carrier and Wei, arXiv:cond-mat/0403409), while its gaps are usually too narrow, and its spin splittings have had only one test against measurement (Sakano et al., arXiv:1205.3005)."}, "notes": ["The bands, and so the gap, were made self-consistent with spin–orbit coupling, with no atom moved.", "The crystal has an inversion, which with time reversal keeps every level twofold, so no band's spins are split.", "Coordinates of k are in the reciprocal axes of the conventional cell.", "The remaining notes are on the crystal's structure and ground state.", "The gap in r²SCAN is typically 20 to 30% too narrow, by our tests."], "structure": {"cell": {"a": 5.774, "b": 6.088, "c": 10.053, "beta": 123.84}, "sites": [["Na", "2a", 0, 0, 0], ["La", "4e", 0.2261, 0.0606, 0.7467], ["Bi", "2d", 0.5, 0, 0.5], ["O", "4e", 0.1486, 0.1805, 0.4435], ["O", "4e", 0.2508, 0.7136, 0.4253], ["O", "4e", 0.3931, 0.0592, 0.2657]], "relaxed_in": "r²SCAN", "starting_structure": "a calculated one from the Alexandria database"}, "values": {"r²SCAN_gap_without_the_coupling_eV": 2.92, "r²SCAN_gap_with_the_coupling_eV": 2.95, "valence_top_at": "near k = (0.17, 0.5, 0.07)", "conduction_bottom_at": "Γ", "valence_spin_splitting_meV": 0, "valence_spin_splitting_coefficient_α_eV_Å": 0, "conduction_spin_splitting_meV": 0, "conduction_spin_splitting_coefficient_α_eV_Å": 0}, "ground_state": {"method": "r²SCAN", "program": "dft", "energy_above_hull_meV_per_atom": 20, "magnetic_order": "none"}, "notes_on_the_results": {"notes": ["Without the coupling, neither edge is a threefold level that lies clear of the other bands, so no split-off energy is given."]}, "run_times": {"this_property": ["r²SCAN+SOC single point with band energies (20 atoms, 36 k-points, with a search for the band edges over many further k-points): 30 s on 16 vCPUs (Intel Xeon)."]}}